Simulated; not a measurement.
{"formula": "Sr2MgH6", "space_group": "P-3m1", "property": "point defect", "of": {"defect": "Sc on Mg's site"}, "method": {"name": "r²SCAN supercell at one k-point, searched from several starting structures in PBEsol, corrected for its size, and set against HSE06's band edges", "program": "VASP 6.6.1, with our DFT code for the band edges and the permittivity, and pydefect 0.10.1 for the correction"}, "notes": ["Charges from +1 to −3 were calculated, in a supercell of 54 atoms whose images lie 9.5 Å apart. There, at one mean-value k-point, away from Γ, VASP relaxed 25 defect structures with PBEsol, and then, with r²SCAN, the best at each charge that the defect held. A relaxation stops, often at its first step in the second functional, once it is predicted to gain under 4 meV more in the first or 8 meV in the second, and that gain is counted. One that runs out of steps may have up to 50 meV left. The size correction (after Kumagai and Oba) uses a static permittivity of 11.9 to 17.2 by axis.", "Where Sc has a partly filled d or f shell, its levels are less sure, since r²SCAN misplaces such a shell.", "The remaining notes are on the crystal's structure and ground state.", "The gap in r²SCAN is typically 20 to 30% too narrow, by our tests."], "caution": "Some of these results are doubtful; see the notes after them.", "structure": {"cell": {"a": 5.471, "c": 4.187}, "sites": [["Sr", "2d", "1/3", "2/3", 0.2636], ["Mg", "1a", 0, 0, 0], ["H", "6i", 0.1767, 0.8233, 0.7652]], "relaxed_in": "r²SCAN", "starting_structure": "a calculated one from the Materials Project"}, "values": {"host_band_gap_eV": 3.72, "stable_charges": [1, 0], "further_charges_may_be_stable": true, "transition_levels": [{"charges": "+1/0", "above_valence_band_eV": null, "below_conduction_band_eV": null}], "formation_energy_with_fermi_level_at_valence_band_top_eV": {"+1": -1.74, "0": null, "-1": 5.07}, "formation_energy_with_fermi_level_in_mid_gap_eV": 0.12, "growth_for_these_energies": {"chemical_potentials_from_elements_at_0_K_eV": {"Sc": -1.31, "Mg": 0.0}, "in_equilibrium_with": ["elemental Mg", "solid SrH₂ from the Materials Project", "solid SrMgH₄ from the Materials Project", "solid ScH₂ from the Materials Project"]}, "unpaired_electrons": {"+1": 0, "0": 1}}, "ground_state": {"method": "r²SCAN", "program": "our DFT code", "energy_above_hull_meV_per_atom": 5, "magnetic_order": "none"}, "notes_on_the_results": {"notes": ["Aligned by the mean electrostatic potential, HSE06's valence-band top lies 0.38 eV below r²SCAN's, and its conduction-band bottom 0.06 eV above r²SCAN's, whose gap is 3.28 eV with the supercell's settings. Unless it is said below, a deep level stays put while those edges move, so its depth changes by that edge's shift.", "It isn't known whether the defect can turn negative.", "At a charge of +1, it has 9 H at 1.93 to 2.22 Å, where Mg had 6 H at 1.94 Å, and lies 1.0 Å off the site. At a charge of 0 the defect has the localised electron. 85% of its orbital is on one Sc. The Sc's 9 bonds to H, of 1.93 to 2.22 Å, change by between −0.01 and +1.04 Å. The Sc moves 0.34 Å relative to those neighbours.", "By these energies the crystal can't form from H₂ at 1000 K and 1 bar (−0.71 eV for H), so, of the growths that its competing phases allow, the one that needs the least of that gas is taken, whether or not it is the best. These energies put the crystal 5 meV per atom above its competing phases of other formulas, which is within the functional's error, so it is taken as level with them, which narrows the chemical potentials' range or fixes them.", "The following capture's numbers are only for information, and aren't settled, since the energy of one of its two charges isn't. At a charge of 0 the defect can capture a hole from the valence-band top, which frees 2.69 eV. The atoms then move, by 3.5 amu^½ Å in mass-weighted distance, and give 0.96 eV to phonons, so the emission peaks at 1.73 eV. Of that relaxation, 0.43 eV is the correction for the cell's size, mostly for the ions' polarisation beyond it. The motion and its forces are only those within the cell. By the forces that set off that motion, the phonons' mean energy is 86 meV, and so the Huang–Rhys factor is 11. That makes the band 0.68 eV wide at half its height in the cold, and 0.70 eV at 300 K. The two states' parabolas cross 0.78 eV up, which is the classical barrier to capture without light. Any error in HSE06's gap passes into these energies.", "At a charge of 0 the electron settles deeply on Sc, whose empty d levels r²SCAN may put far too low, so that charge's energy and levels aren't settled.", "These numbers aren't settled, and are only for information. With the Fermi level at the valence-band top, the formation energy came out at 0.95 eV at a charge of 0. A localised carrier's energy is from an orbital of the distorted cell without it, and moves with its band edge from r²SCAN to HSE06. Counted from the valence-band top, the runs put the level (+1/0) at 2.69 eV.", "With the Fermi level at the valence-band top, the formation energy is 13.89 eV at a charge of −3. By these runs that charge is never stable, and in a larger cell the defect may not keep it.", "With the Fermi level less than 1.74 eV above the valence-band top its energy is below zero, so it would form until it had pushed the Fermi level back.", "Only the nearest neighbours are listed, so longer bonds may be left out. HSE06 often makes so wide a gap too narrow, by a few tenths of an eV or, in the widest, by over 2 eV, so levels may lie further from one edge or both than is given, and one just inside the true gap may be missed. The edges' error also passes into the formation energies of charged states, and of those with a shallow or localised carrier."], "on_the_method": {"known_error": "Twenty donors' levels were 0.15 eV from measured ones on average, but the seven deeper than 0.1 eV were 0.4 off and the worst 1.4; formation energies were 0.5 eV off for Schottky and Frenkel pairs, nearly all in halides, and a like calculation of neutral oxygen vacancies was 0.8 eV off."}}, "run_times": {"this_property": ["Our DFT code, r²SCAN single point (9 atoms, 150 k-points): 7 s on 4 vCPUs (Intel Xeon).", "Our DFT code, HSE06 single point with band energies (9 atoms, 60 k-points, bands at 2 k-points): 7 s on 16 vCPUs (Intel Xeon).", "Our DFT code, r²SCAN single point with band energies (9 atoms, 189 k-points, bands at 4 k-points): 6 s on 4 vCPUs (Intel Xeon).", "Our DFT code, r²SCAN DFPT Γ-point phonons, permittivity and Born charges with their ground state (9 atoms, 150 k-points, further k-points of its own for the field's response): 10 s on 16 vCPUs (AMD EPYC).", "pydefect, finite-size charge corrections, 29 runs: 1 to 3 s each on 4 vCPUs (AMD EPYC), summing to 64 s.", "Its runs, timed or not, include those on the perfect crystal, and any on an element, but not those behind its hull of competing phases."]}}